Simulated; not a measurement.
{"formula": "PtUSe4", "space_group": "P2/m", "property": "orbital make-up of the electronic states", "method": {"name": "r²SCAN+rVV10, with Löwdin's projections of the states", "program": "our DFT code", "known_error": "In our tests on 61 crystals, our DFT code and VASP agreed within 0.05 eV on a centre and 1 point on a share nine times in ten, but another choice of orbitals often changes a share by 10 to 60% of itself, and typically moves a centre by 0.1 eV, or by 0.3 for an early metal's d and 0.7 for a metal's p."}, "notes": ["Our DFT code projects the states on free atoms' orbitals, made orthogonal by Löwdin's method, and our own script averages over energy, so counts and shares are approximate.", "A shell's centre is the mean energy of the middle 80% of its filled states, over all its element's atoms, and its marks are the means around their 10% and 90% points. Its count includes its share of the bonds, so a formally empty shell has one too.", "Energies are from the Fermi level, and states are counted down to −12 eV, or −17 for U 6d and Se 4p. A shell may have gaps between its marks, so its centre is a mean and needn't be a level. Weight in a distant band can pull a mark far out, and the centre too.", "In reality the 5f states of U are much changed by spin–orbit coupling and by correlation, which are left out, so their figures are only a rough guide.", "Densities of states are of both spins, and are converged to about 5%, except beside narrow peaks and in dips. Those at the Fermi level are averaged over about 0.1 eV, so beside a steep edge they take in its tail.", "The rest of the states lies in shells that aren't named, such as most elements' outer s, or in no orbital, as between the atoms. Most metals' empty p shells aren't projected on, so their neighbours' counts and shares take in part of that weight.", "The d shell of U is wide enough to take in part of the neighbours' states, so its weight in the filled states and at the Fermi level can be too high.", "These states are calculated without spin–orbit coupling, which would split Pt 5d and Se 4p.", "The remaining notes are on the crystal's structure and ground state.", "A partly filled 5f shell has several states in r²SCAN, and a calculation can end in one that is up to 0.1 eV per atom above the lowest, with another gap and another ranking of the magnetic orders.", "The ground state's moments on uranium are the spins alone, without the orbital moments that spin–orbit coupling brings. The real moments on uranium, and their order, may be quite different, or they may vanish.", "r²SCAN puts the filled 5f levels of uranium too high and the empty ones too low, which can close a gap.", "r²SCAN+rVV10 can give a metal moments that are too large, or that the real one lacks, and can choose the wrong order."], "values": {"filled_shells": {"Pt 5d": {"electrons_per_atom": 8.5, "centre_eV": -4.35, "lower_mark_eV": -5.8, "upper_mark_eV": -2.2}, "U 6d": {"electrons_per_atom": 2.6, "centre_eV": null, "lower_mark_eV": null, "upper_mark_eV": -2.0}, "U 5f": {"electrons_per_atom": 2.9, "centre_eV": -1.09, "lower_mark_eV": -2.6, "upper_mark_eV": -0.3}, "Se 4p": {"electrons_per_atom": 4.2, "centre_eV": -3.3, "lower_mark_eV": -5.7, "upper_mark_eV": -1.5}}, "states_at_the_fermi_level_per_eV_per_atom": 0.41, "mean_states_per_eV_per_atom_in_ranges_from_the_fermi_level": {"−1.5 to 0 eV": 0.48, "−0.3 to 0 eV": 0.28, "0 to 0.3 eV": 0.6, "0 to 1.5 eV": 0.96}, "shares_at_the_fermi_level_percent": {"U 5f": 37, "Se 4p": 37, "Pt 5d": 18, "U 6d": 4, "the rest": 5}, "states_at_the_fermi_level_per_eV_per_atom_of_its_element": {"Pt 5d": 0.44, "U 6d": 0.11, "U 5f": 0.91, "Se 4p": 0.23}}, "structure": {"cell": {"a": 6.12, "b": 3.913, "c": 6.164, "beta": 94.31}, "sites": [["Pt", "1a", 0, 0, 0], ["U", "1e", 0.5, 0.5, 0], ["Se", "2m", 0.3096, 0, 0.7252], ["Se", "2n", 0.1407, 0.5, 0.2437]], "relaxed_in": "r²SCAN+rVV10", "starting_structure": "a calculated one from the Alexandria database"}, "ground_state": {"method": "r²SCAN+rVV10", "program": "our DFT code", "energy_above_hull_meV_per_atom": 110, "magnetic_order": "antiferromagnetic"}, "notes_on_the_results": {"notes": ["Part of U 6d lies far down, among the s bands, which pull its lower mark down to −13.5 eV, and can pull its centre too, which comes out at −5.04 eV, so neither is given as a value.", "Within 1.5 eV of the Fermi level the density of states, per eV and atom and averaged over about 0.1 eV, is highest (2.38) at the upper end of that range. Unaveraged, it is under 0.002, as in a gap or a very light band, from about −0.98 to −0.73 eV."]}, "run_times": {"this_property": ["Our DFT code, r²SCAN+rVV10 single point with density of states (12 atoms, 162 k-points, 1,122-point k-mesh for the density of states, spin-polarised): 44 s on 16 vCPUs (AMD EPYC)."]}}